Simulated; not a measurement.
{"formula": "In2Te3", "space_group": "Imm2", "property": "a structure, formation energy and energy above competing phases from up to four learned potentials", "method": {"name": "a look by learned potentials, starting from the crystal as relaxed in r²SCAN+rVV10", "program": "UPET 0.3.1; MACE 0.3.16; ASE 3.30", "run_in": "the learned potential PET-MAD", "as_run": ["Learned potentials relaxed the crystal again, with its symmetry kept, so the structure and all values here come from their relaxations and not from DFT's. They give no moments and no gap. This is PET-MAD's structure."], "in_general": "Up to four learned potentials, and not DFT, relax the crystal, its elements and its likeliest competing phases: PET-MAD 1.6 and PET-OMATPES, which learned r²SCAN, and PET-OMat and MACE-MPA-0, which learned PBE. The first that suits it gives the values. None has dispersion or tells magnetic orders apart. For nine in ten dense, nonmagnetic crystals, volume was within 1% of r²SCAN's, and energy above competing phases within 25 meV per atom. ASE relaxes each structure, and our own scripts compare their energies. A gas is taken as a solid, with a fixed correction to r²SCAN's gas in the potentials that learned that functional.", "caveats": ["The real crystal is zinc blende with a third of its In sites empty, at random or in a large superstructure. This is a small ordered model of it, in Imm2."]}, "notes": ["potential | learned from | space group | volume (Å³ per atom) | formation energy (eV per atom) | height above the lowest mixture (meV per atom) | height above the formula's lowest other listed structure (meV per atom)", "Fixed settings of the potentials' relaxations of a crystal and its competing phases, unless a run says otherwise: BFGS moves the atoms and the cell together, in steps of up to 0.15 Å, until the forces are under 0.003 eV/Å or ten energies in a row lie within 0.04 meV per atom. It stops after 300 steps, or fewer in a cell of over 20 atoms, and has then settled only if its energy moved by under 2 meV per atom in the last fifth of those steps."], "values": {"volume_in_a_learned_potential_at_its_own_relaxed_structure_in_Å³_per_atom": 36.94, "formation_energy_in_a_learned_potential_at_its_own_relaxed_structures_in_eV_per_atom": -0.464, "energy_above_competing_phases_in_a_learned_potential_at_its_own_relaxed_structures_in_meV_per_atom": 6}, "structure": {"cell": {"a": 4.377, "b": 13.18, "c": 6.246}, "sites": [["In", "4d", 0, 0.16, 0], ["Te", "2a", 0, 0, 0.2784], ["Te", "4d", 0, 0.3502, 0.2086]], "relaxed_in": "r²SCAN+rVV10", "starting_structure": "a calculated one from the Materials Project"}, "notes_on_the_results": {"notes": ["Learned potentials relaxed the crystal again, with its symmetry kept, so the structure and all values here come from their relaxations and not from DFT's. They give no moments and no gap. This is PET-MAD's structure.", "Relaxed In₂Te₃: space group Imm2, 5 atoms in the primitive cell, 36.94 Å³ per atom, 5.51 g/cm³", "{\"group\": \"Imm2\", \"cell\": {\"a\": 4.426, \"b\": 13.244, \"c\": 6.302}, \"sites\": [[\"In\", \"4d\", 0, 0.1603, 0], [\"Te\", \"2a\", 0, 0, 0.2759], [\"Te\", \"4d\", 0, 0.3485, 0.2143]]}", "Neighbours: In has 4 Te (1 at 2.74, 1 at 2.83 and 2 at 2.86 Å) [InTe₄ tetrahedron, angles 102 to 112°]. Te1 has 2 In at 2.74 Å (101° apart). Te2 has 3 In (1 at 2.83 and 2 at 2.86 Å).", "PET-MAD | r²SCAN | Imm2 | 36.94 | −0.464 | −5 | 6", "PET-OMATPES | r²SCAN | Imm2 | 37.10 | −0.458 | 2 | 8", "PET-OMat | PBE | Imm2 | 38.29 | −0.322 | 3 | 10", "MACE-MPA-0 | PBE | Imm2 | 37.18 | −0.337 | 6 | 10", "Each potential's energies are on its own scale. It relaxed the elements too, and the listed phases that were likeliest to compete: 5 compounds of other formulas and 3 other structures of this formula. In PET-MAD the energy above these competing phases is 6 meV per atom, which is the height above the lowest other listed structure.", "In PET-MAD and PET-OMATPES, the lowest mixture is 91% In₇Te₁₀ (from the Materials Project, space group R32) and 9% In₂Te₅ (structure by analogy, space group I4/m), by atoms. In PET-OMat, it is 91% In₇Te₁₀ (from the Materials Project, space group R32) and 9% In₂Te₅ (from the Materials Project, space group C2/c), by atoms. In MACE-MPA-0, it is 91% In₇Te₁₀ (from the Materials Project, space group R32) and 9% In₂Te₅ (structure by analogy, space group C2/m), by atoms. In each potential, the formula's lowest other listed structure is In₂Te₃ (from our own calculations, space group Cc).", "Relaxing the crystal took 14 steps in PET-MAD, 16 steps in PET-OMATPES (from PET-MAD's result), 13 steps in PET-OMat and 12 steps in MACE-MPA-0."]}, "run_times": {"this_calculation": ["The learned potentials MACE-MPA-0, PET-MAD, PET-OMat and PET-OMATPES, relaxation in each, 13 runs: from 22 s (10 atoms) to 1.8 min (42 atoms) on 4 vCPUs, summing to 9.6 min."]}}